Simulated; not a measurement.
{"property": "energy of a planar fault", "host": "SiC", "host_structure": "6H", "fault": "double Shockley stacking fault (5,1) on (0 0 0 1)", "series": ["The double Shockley stacking fault (5,1) on (0 0 0 1) in 6H crystals", "Planar faults in 6H-SiC"], "definition": "The energy is the excess over the perfect crystal, for each unit of the fault's area. The fault's numbers are Zhdanov's, counted towards the Si face.", "method": "r²SCAN, with plane waves and PAW, in a periodic cell of 36 atoms with no vacuum, and one fault in its 45 Å. The stacking defines the structure, so none was searched for. The atoms and the cell relaxed along the normal, keeping the threefold symmetry. The plane waves faded out smoothly about a cutoff of 390 eV, with Gaussian smearing of 0.01 eV, and energies are taken to zero width. It was relaxed on 9×9×1 k-points, and its energy is on 15×15×1. The DFT code's search for lower electronic states ran on each final structure, and included magnetic ones. HSE06, PBEsol and LDA repeated it as single points on r²SCAN's structures, at 390, 390 and 390 eV. The structures were scaled by 1.000 for PBEsol and 0.994 for LDA, which brings the pure host to that functional's own volume. HSE06 took the coarser mesh, and its energies add r²SCAN's change from that to the finer one. TASK gave band edges alone. There is no spin–orbit coupling, and no vibration or temperature. Neighbours are listed out to 2.30 Å, or to 1.22 times the nearest one's distance if that is more.", "known_errors": "Against measured intrinsic, I2 and single Shockley faults in 20 semiconductors, the median error was 10% (6 mJ/m²) in r²SCAN, 11% in HSE06, 18% in PBEsol and 29% in LDA. r²SCAN missed by a factor of 1.7 to 4.6 in ZnO, where it was low, and in GaN, InN, BeO, ZnS and ZnSe, where it was high. Other stackings' energies weren't checked. Cells half as long again moved 14 faults' energies by 1.2 mJ/m² (0.5%) on average, and at most by 9 (2.5%).", "fault_energy_mJ_per_m2": {"r2SCAN": 20.2, "HSE06": 19.4, "PBEsol": 24.3, "LDA": 24.7}, "agreement": "The methods agree on the sign. They span 5.3, or 24% of their mean size.", "band_edges": {"about": "These are one-electron levels of the repeated cell, with no exciton. Each shift is from the perfect crystal's edge, aligned by the atoms' potentials midway between faults, and a narrowing over the gap means that the bands overlap. r²SCAN looked for the edges at the crystal's valleys and along lines of the plane's zone, and the other functionals took its best k-points, which are in the cell's first two reciprocal vectors. A share is a level's within 10 Å of a fault's middle, where 44% of the atoms lie. A level that the fault binds weakly or repels depends on the faults' spacing, and on the field that their steps of potential leave between them. A shift away from the gap comes from the repetition, and a lone fault has none. Against 12 measured falls of an exciton's energy at stacking faults, HSE06's narrowing had a median error of 23% (0.03 eV). It was within 15% for six of seven faults in 4H-SiC and 78% too large for the (4,1) fault, and 31 to 52% too small in GaN, ZnO and GaAs. Other boundaries' levels weren't checked. Cells half as long again moved five narrowings by 0.02 eV (14%) on average, and more than doubled 3C-SiC's, which is polar.", "HSE06": {"perfect_gap_eV": 2.913, "narrowing_eV": 0.354, "last_filled_level": {"shift_eV": -0.006, "share_near_a_fault": 0.27, "k_in_the_plane": [0.0, 0.0]}, "first_empty_level": {"shift_eV": -0.36, "share_near_a_fault": 0.98, "k_in_the_plane": [0.5, 0.0]}}, "r2SCAN": {"perfect_gap_eV": 2.395, "narrowing_eV": 0.345, "last_filled_level": {"shift_eV": -0.006, "share_near_a_fault": 0.26, "k_in_the_plane": [0.0, 0.0]}, "first_empty_level": {"shift_eV": -0.351, "share_near_a_fault": 0.98, "k_in_the_plane": [0.5, 0.0]}}, "TASK": {"perfect_gap_eV": 2.718, "narrowing_eV": 0.369, "last_filled_level": {"shift_eV": -0.007, "share_near_a_fault": 0.25, "k_in_the_plane": [0.0, 0.0]}, "first_empty_level": {"shift_eV": -0.376, "share_near_a_fault": 0.98, "k_in_the_plane": [0.5, 0.0]}}, "agreement_on_the_narrowing": "The methods agree on the sign. They span 0.024, or 7% of their mean size."}, "rise_in_an_electron's_potential_energy_across_the_fault_towards_the_cation_face_eV": {"r2SCAN": -0.005, "HSE06": -0.006, "PBEsol": -0.004, "LDA": -0.004}, "at_the_fault_r2SCAN": {"energy_for_each_cell_of_the_plane_meV": 10.4, "area_of_that_cell_ang2": 8.21, "on_the_coarser_mesh_mJ_per_m2": 20.2, "expansion_along_the_normal_ang": 0.002, "layers_by_cubic_or_hexagonal_stacking": "hcchcchcccchhcchcc", "nearest_inequivalent_atoms": [{"element": "C", "height_ang": -4.09, "stacking": "cubic", "neighbours_ang": "4 Si at 1.886", "bader_charge_e": -2.89}, {"element": "Si", "height_ang": -3.47, "stacking": "cubic", "neighbours_ang": "4 C at 1.886", "bader_charge_e": 2.89}, {"element": "C", "height_ang": -1.58, "stacking": "cubic", "neighbours_ang": "4 Si at 1.886", "bader_charge_e": -2.89}, {"element": "Si", "height_ang": -0.95, "stacking": "cubic", "neighbours_ang": "4 C at 1.886", "bader_charge_e": 2.89}, {"element": "C", "height_ang": 0.94, "stacking": "cubic", "neighbours_ang": "4 Si at 1.886", "bader_charge_e": -2.89}, {"element": "Si", "height_ang": 1.56, "stacking": "cubic", "neighbours_ang": "4 C at 1.886", "bader_charge_e": 2.89}, {"element": "C", "height_ang": 3.45, "stacking": "cubic", "neighbours_ang": "4 Si at 1.886", "bader_charge_e": -2.89}, {"element": "Si", "height_ang": 4.08, "stacking": "hexagonal", "neighbours_ang": "3 C at 1.886, 1 C at 1.893", "bader_charge_e": 2.89}]}, "perfect_crystal_r2SCAN": {"space_group": "P6_3mc (186)", "unstrained_cell_to_which_the_indices_refer": {"a_ang": 3.079, "b_ang": 3.079, "c_ang": 15.107, "alpha": 90.0, "beta": 90.0, "gamma": 120.0}, "bulk_modulus_at_fixed_shape_and_sites_GPa": 227, "unstrained_gap_eV": 2.4, "atoms": [{"element": "C", "neighbours_ang": "3 Si at 1.884, 1 Si at 1.894", "bader_charge_e": -2.89}, {"element": "Si", "neighbours_ang": "4 C at 1.885", "bader_charge_e": 2.9}, {"element": "C", "neighbours_ang": "4 Si at 1.886", "bader_charge_e": -2.89}, {"element": "Si", "neighbours_ang": "3 C at 1.886, 1 C at 1.894", "bader_charge_e": 2.88}]}, "structure_r2SCAN": {"space_group": "R3m (160)", "cell_ang": [[3.079, 0.0, 0.0], [1.539, 2.666, 0.0], [-1.539, 0.889, 45.323]], "atoms_ang": ["Si 0.000 0.000 0.000", "C 1.539 2.666 1.894", "Si 1.539 0.889 2.519", "C 1.539 0.889 4.407", "Si 3.079 1.777 5.034", "C 3.079 1.777 6.922", "Si 1.539 2.666 7.554", "C 1.539 2.666 9.448", "Si 3.079 1.777 10.073", "C 3.079 1.777 11.961", "Si 1.539 0.889 12.588", "C 1.539 0.889 14.476", "Si 1.539 2.666 15.107", "C 1.539 2.666 17.001", "Si 1.539 0.889 17.626", "C 1.539 0.889 19.514", "Si 3.079 1.777 20.142", "C 3.079 1.777 22.030", "Si 1.539 2.666 22.657", "C 1.539 2.666 24.546", "Si 1.539 0.889 25.172", "C 1.539 0.889 27.060", "Si 0.000 1.777 27.692", "C 0.000 1.777 29.585", "Si 1.539 0.889 30.216", "C 1.539 0.889 32.109", "Si 0.000 1.777 32.735", "C 0.000 1.777 34.623", "Si 1.539 2.666 35.250", "C 1.539 2.666 37.138", "Si 1.539 0.889 37.770", "C 1.539 0.889 39.663", "Si 1.539 2.666 40.288", "C 1.539 2.666 42.177", "Si 0.000 1.777 42.804", "C 0.000 1.777 44.692"]}, "run_times": ["r²SCAN relaxation of the perfect crystal, in the DFT code (12 atoms): 18 s on 8 vCPUs (AMD EPYC).", "r²SCAN relaxation of a fault, with single points of it and of the perfect crystal, in the DFT code (36 atoms): 173 s on 16 vCPUs (AMD EPYC).", "HSE06 single points on r²SCAN's structures, in the DFT code (36 atoms): 388 s on 16 vCPUs (Intel Xeon 6975P-C).", "PBEsol search for the perfect crystal's volume, in the DFT code (12 atoms): 4 s on 8 vCPUs (AMD EPYC).", "PBEsol single points on r²SCAN's structures, in the DFT code (36 atoms): 73 s on 16 vCPUs (Intel Xeon 6975P-C).", "LDA search for the perfect crystal's volume, in the DFT code (12 atoms): 7 s on 8 vCPUs (AMD EPYC).", "LDA single points on r²SCAN's structures, in the DFT code (36 atoms): 60 s on 16 vCPUs (Intel Xeon).", "TASK single points on r²SCAN's structures, in the DFT code (36 atoms): 262 s on 16 vCPUs (Intel Xeon)."]}